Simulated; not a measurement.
{"formula": "Ti4AuGaN2", "space_group": "P-6m2", "property": "plasma frequency and Fermi velocity", "method": {"name": "r²SCAN", "program": "The DFT code and BoltzTraP2 26.3.1", "known_error": "In our tests on 28 metals, its plasma frequencies missed the measured ones by 13% in the median and were mostly too high, most of all in the magnets Fe and FeSn, at 1.7 and 2.6 times the measured."}, "notes": ["BoltzTraP2 interpolated the bands from 364 irreducible k-points. The sums over the Fermi surface are at 300 K, without spin–orbit coupling. The plasma frequency is Drude's, unscreened. All electrons are taken to have one mean free path λ, which isn't calculated. Correlations that make electrons heavier are left out."], "values": {"plasma_frequency_eV": 2.83, "rms_fermi_velocity_1e5_m_per_s": 2.63, "resistivity_times_mean_free_path_1e-16_ohm_m2": 18.9, "lowest_plasma_frequency_eV": 2.44, "highest_plasma_frequency_eV": 3.01, "resistivity_times_mean_free_path_along_best_axis_1e-16_ohm_m2": 17.3, "resistivity_times_mean_free_path_along_worst_axis_1e-16_ohm_m2": 23.4}, "structure": {"cell": {"a": 3.011, "c": 13.362}, "sites": [["Ti", "2g", 0, 0, 0.3388], ["Ti", "2h", "1/3", "2/3", 0.1683], ["Au", "1a", 0, 0, 0], ["Ga", "1d", "1/3", "2/3", 0.5], ["N", "2i", "2/3", "1/3", 0.2527]], "relaxed_in": "r²SCAN", "starting_structure": "a calculated one from the Open Quantum Materials Database"}, "ground_state": {"method": "r²SCAN", "program": "dft", "energy_above_hull_meV_per_atom": 18, "magnetic_order": "none"}, "notes_on_the_results": {"notes": ["The plasma frequency is 3.01 eV in the ab plane and 2.44 along c, with a root mean square of 2.83. On their own k-mesh, these sums have 0.58 states per eV and atom at the Fermi level.", "The resistivity times λ is 17.3 × 10⁻¹⁶ Ω m² in the ab plane and 23.4 along c, with a harmonic mean of 18.9."]}, "run_times": {"this_property": ["r²SCAN single point with band energies, 2 runs (8 atoms, 507 k-points): 16 s (bands at 81 k-points) and 38 s (bands at 156 k-points) on 4 vCPUs (AMD EPYC).", "r²SCAN single point with band energies, 3 runs (8 atoms, 507 k-points): from 6 s (bands at 364 k-points) to 15 s (bands at 320 k-points) on 16 vCPUs (AMD EPYC), summing to 35 s.", "BoltzTraP2, band interpolation and Boltzmann transport, 3 runs (8 atoms, 6 bands): from 4 s (81 irreducible k-points) to 4 s (364 irreducible k-points) on 4 vCPUs (AMD EPYC), summing to 12 s.", "Together these used 14 vCPU-minutes."]}}